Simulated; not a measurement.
{"formula": "Li3Fe2O6", "space_group": "C2/m", "property": "band gap", "method": {"name": "HSE06, without phonons or spin–orbit coupling", "program": "dft", "known_error": "In our tests on 44 magnetic insulators of 3d metals, HSE06 missed the measured gap, mostly an edge of absorption, by 0.7 eV on average, and was usually too wide."}, "notes": ["Whether the gap is direct is judged in the zone of the magnetic cell, which is twice as large as the crystal's primitive cell and folds its bands.", "HSE06 can hold up moments and open a false gap in a compound that is really a metal, as many with one d electron or a mixed valence are.", "The remaining notes are on the crystal's structure and ground state.", "r²SCAN+U can choose the wrong magnetic order, or give one to a crystal that really has none."], "caution": "The crystal's structure or ground state is in some doubt; see the notes after the results.", "structure": {"cell": {"a": 4.947, "b": 8.61, "c": 4.951, "beta": 108.85}, "sites": [["Li", "2a", 0, 0, 0], ["Li", "4g", 0, 0.3516, 0], ["Fe", "4h", 0, 0.1692, 0.5], ["O", "4i", 0.2059, 0, 0.731], ["O", "8j", 0.224, 0.1887, 0.2683]], "relaxed_in": "r²SCAN+U (U = 2.5 eV on Fe)", "starting_structure": "a calculated one from the Alexandria database"}, "values": {"band_gap_eV": 0.69, "gap_type": "indirect", "least_direct_gap_eV": 0.99, "sizes_of_the_largest_moments_within_atomic_spheres_μB": {"Fe": 3.07}}, "ground_state": {"method": "r²SCAN+U", "program": "dft", "energy_above_hull_meV_per_atom": 90, "band_gap_eV": 0.0, "magnetic_order": "antiferromagnetic"}, "notes_on_the_results": {"notes": ["The structure was relaxed as a metal's, since r²SCAN+U leaves it no gap.", "The remaining notes are on the crystal's structure and ground state.", "Another structure of this formula, one from the Materials Project in space group P1, lies 5 meV per atom below the crystal.", "Against the structure on which the magnetic orders were first compared, the lowest one's relaxation strains the crystal by up to 1.4%.", "The crystal comes out as a metal with its U, which suits insulators: a U favours moments, and an order of charges or orbitals that would open a gap can be missed."]}, "run_times": {"this_property": ["HSE06 single point with band energies, 3 runs (22 atoms, 90 k-points, spin-polarised): from 76 s to 93 s (both of those: bands at 7 k-points) on 16 vCPUs (Intel Xeon), summing to 4.2 min.", "PBEsol+U single point, 6 runs (22 atoms, 12 k-points, spin-polarised): 6 to 17 s each on 4 vCPUs (Intel Xeon), summing to 60 s.", "PBEsol+U search for the lowest filling of the orbitals (22 atoms, 12 k-points, spin-polarised, light settings): 7 s on 4 vCPUs (Intel Xeon).", "Together these used 72 vCPU-minutes."]}}